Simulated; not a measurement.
{"title": "Diffusion of Mg through WC, by W vacancies", "series": ["Guests in WC, on the W site", "Mg in conducting carbides, on a metal's site"], "method": "Plane-wave PAW DFT in our DFT code, in a neutral periodic cell of the ideal crystal, of fixed size, at 0 K, with no zero-point energy or spin–orbit coupling. The learned potential PET-OMat-S 1.0 proposed starting structures, and gives none of the values. r²SCAN relaxed them with quicker settings: a 2×2×2 k-mesh, a smearing of 0.2 eV, coarser grids, larger cores for a host's late metals, and plane waves that fade out around 390 eV. r²SCAN's energies are single points at those structures, on a 6×6×6 mesh (interpolated from a coarser one) with that cutoff at 390 eV and a search for lower electronic and magnetic states, and are extrapolated from a smearing of 0.1 eV to none. PBEsol, RPBE and optB86b-vdW gave single points on the coarse mesh, with spin only where r²SCAN has moments and with those structures stretched to each one's own lattice, and take r²SCAN's correction for the mesh.", "search": "The potential found 27 forms and tried 152 paths between them. r²SCAN then made 17 relaxations, screened the saddles that could matter by single points, and made 6 climbing-image elastic bands, from bent starts. No saddle's vibrations were calculated. The search allows one vacancy, within 5.2 Å of the guest, and at most one host atom on a wrong site, so it leaves out clusters of vacancies. This is diffusion through the perfect lattice, while in a real film grain boundaries are often much faster.", "definitions": "The migration barrier is the highest saddle of the lowest path found on which the guest can travel without end, over the defect's lowest form. The pair has to travel as a whole, so the vacancy must also get round the guest, or leave it and come back. A binding energy is positive where the two attract. The activation energies are the highest saddle over the lone guest on its site, with and without the cost of making the vacancy, and hold at low temperature while few guests are paired. But where a vacancy costs less than the binding energy, most guests on these sites are paired in equilibrium, so the one with equilibrium vacancies counts from the pair, and equals the migration barrier. Clusters aren't allowed for. A guest that prefers another sort of site has to pay that difference too. A removed host atom goes to a reservoir at either of two limits. Each is where the host meets that pure element (body-centred cubic W; diamond) or, if that comes first, where the other element's vacancies cost nothing. Each method has its own limits, which are named as in r²SCAN. These are outer bounds, which ignore antisites, the host's other compounds and any that the guest would form. A relaxation volume is by how much the defect would swell the crystal at a fixed shape (which the bulk modulus also assumes), and directions are on the conventional cell's three axes.", "known_errors": "Against measurements, the main method's activation energies with equilibrium vacancies, taken at a pure element's chemical potential or midway between the two and not at these records' narrower limits, were 51% off on average (2.25 eV, and at worst 101% too high, for Mo in MoSi₂) for 10 cases in TiC, ZrC, NbC, NiAl, MoSi₂, TiSi₂, CoSi₂ and TiN, and 9 were too high. That misses our mark for the values. The other functionals erred alike. The cell's size and the search's limits explain a part. The rest, which wasn't tested, is probably that real samples are off stoichiometry, and diffuse by clusters of defects or along boundaries. So diffusion in a real film may be many decades faster. The barrier wasn't checked apart from the other terms. In tests, a final mesh 1.6 times as dense moved 9 barriers by 0.01 eV on average (0.4% of their size, and 0.03 eV at most), and 21 vacancies' formation energies by 0.03 eV on average (1.4% of their size, and 0.13 eV at most). Cells of twice the size moved 14 barriers by 0.09 eV on average (3.0% of their size, and 0.39 eV at most), and 12 vacancies' formation energies by 0.07 eV on average (2.3% of their size, and 0.29 eV at most). VASP in our DFT code's place moved 7 barriers by 0.01 eV on average (0.3% of their size, and 0.02 eV at most), and 4 vacancies' formation energies by 0.01 eV on average (0.3% of their size, and 0.02 eV at most). The search can miss a lower path or form. Of 53 routes that a test searched again, twice as hard and with other potentials, 4 ended with a saddle or a resting form over 0.1 eV lower, and 2 with one that much higher, by up to 23% of the barrier. Binding energies are less sure in proportion. The denser mesh moved 7 of them by 0.03 eV on average (9% of their size, and 0.06 eV at most), and the larger cells moved 10 by 0.04 eV (10%, and 0.14 eV at most).", "doubts": ["Some of these results are doubtful; see the notes after them."], "host": {"name": "WC", "structure": "WC type", "space_group": "P-6m2 (187)", "r²SCAN lattice constants, Å": [2.913, 2.913, 2.836], "r²SCAN bulk modulus, GPa": 404, "supercell": "128 sites, at least 11.34 Å from their images", "formation energy, eV per atom": {"r²SCAN": -0.23, "PBEsol": -0.25, "RPBE": -0.2, "optB86b-vdW": -0.25}, "r²SCAN mean Bader charges, e": {"W": 1.49, "C": -1.49}, "r²SCAN chemical potentials, in eV from the pure elements'": {"W-rich": {"W": 0.0, "C": -0.46}, "C-rich": {"W": -0.46, "C": 0.0}}}, "values": {"migration barrier, eV": {"r²SCAN": 3.5, "PBEsol": 3.45, "RPBE": 3.37, "optB86b-vdW": 3.37}, "vacancy's formation energy, eV": {"against pure W": {"r²SCAN": 6.5, "PBEsol": 6.75, "RPBE": 6.06, "optB86b-vdW": 6.54}, "W-rich": {"r²SCAN": 6.5, "PBEsol": 6.75, "RPBE": 6.06, "optB86b-vdW": 6.54}, "C-rich": {"r²SCAN": 6.04, "PBEsol": 6.26, "RPBE": 5.66, "optB86b-vdW": 6.05}}, "activation energy with equilibrium vacancies, eV": {"W-rich": {"r²SCAN": 9.3, "PBEsol": 9.54, "RPBE": 8.78, "optB86b-vdW": 9.25}, "C-rich": {"r²SCAN": 8.84, "PBEsol": 9.05, "RPBE": 8.37, "optB86b-vdW": 8.76}}, "binding energy of the lowest pair, eV": {"r²SCAN": 0.71, "PBEsol": 0.66, "RPBE": 0.65, "optB86b-vdW": 0.66}, "activation energy at a fixed concentration of vacancies, eV": {"r²SCAN": 2.79, "PBEsol": 2.79, "RPBE": 2.71, "optB86b-vdW": 2.71}, "r²SCAN binding energy of a pair 5.05 Å apart, partly with the quicker settings, eV": 0.21, "the path's highest hop that moves the guest": {"in which": "the guest moves 2.77 Å", "its top over the lowest pair, eV": {"r²SCAN": 1.15, "PBEsol": 1.2, "RPBE": 1.15, "optB86b-vdW": 1.18}}, "directions": "That barrier is for travel within the (0 0 1) plane or any equivalent. A vacancy that goes further than 5.2 Å from the guest wasn't tried, and might open more directions at that barrier.", "migration barrier in all three dimensions (an upper bound), eV": {"r²SCAN": 4.11, "PBEsol": 4.09, "RPBE": 3.89, "optB86b-vdW": 4.01}, "agreement": "r²SCAN, PBEsol, RPBE and optB86b-vdW put the migration barrier from 3.37 to 3.50 eV, a spread of 4% of r²SCAN's value."}, "rates": {"about": "Each is log₁₀ of a rate in s⁻¹, as ν exp(−E/kT) with that functional's energy. ν is 6.1 THz, the frequency in a sine-shaped well of the limiting hop's r²SCAN height, length and mass. That leaves out the entropy and the number of equivalent hops, which can add two or more decades, and an error of 0.1 eV is 0.75 decades at 400 °C.", "one pair's passages over the highest saddle": {"100 °C": {"r²SCAN": -34.5, "PBEsol": -33.8, "RPBE": -32.7, "optB86b-vdW": -32.8}, "400 °C": {"r²SCAN": -13.4, "PBEsol": -13.0, "RPBE": -12.4, "optB86b-vdW": -12.5}, "800 °C": {"r²SCAN": -3.7, "PBEsol": -3.4, "RPBE": -3.0, "optB86b-vdW": -3.0}}}, "the lowest form, in r²SCAN": {"form": "The guest is on a site of W, 0.07 Å from its centre. Empty site: W (2.8 Å from the guest).", "guest's nearest atoms' distances, Å": {"C": [2.23, 2.23, 2.29, 2.29, 2.33, 2.33], "W": [2.8, 2.8, 2.8]}, "guest's Bader charge, e": 1.67, "guest's Bader volume, Å³": 4.6, "guest's moment, μB": 0.0, "relaxation volume, Å³": -0.8, "atoms around the guest (x y z from it, Å)": "C 1.36 -0.92 -1.51; C 1.36 -0.92 1.51; C -0.06 1.77 -1.46; C -0.06 1.77 1.46; C -1.60 -0.87 -1.46; C -1.60 -0.87 1.46; W -0.07 0.01 2.80; W -0.07 0.01 -2.80; W 1.38 -2.43 0.00; W 1.40 2.55 0.00; W -1.54 -2.51 0.00; W -1.52 2.55 0.00; W -2.99 -0.01 0.00"}, "the highest saddle, in r²SCAN": {"on a hop in which": "an atom of W moves 1.56 Å", "that atom's nearest atoms' distances, Å": {"C": [1.97, 2.06, 2.17, 2.34, 2.54], "Mg": [2.51]}, "guest's nearest atoms' distances, Å": {"C": [2.11, 2.13, 2.25, 2.27, 2.37, 2.49], "W": [2.51, 2.68]}, "guest's Bader charge, e": 1.64, "guest's Bader volume, Å³": 4.2, "guest's moment, μB": 0.0, "relaxation volume, Å³": -0.4, "atoms around the guest (x y z from it, Å)": "C -1.36 -0.69 1.46; C -1.35 -0.67 -1.52; C 1.66 -0.54 -1.43; C 1.61 -0.69 1.45; C 0.18 1.90 1.41; C 0.21 1.96 -1.51; W 1.88 1.66 -0.17; W -1.29 -2.35 -0.03; W -2.75 0.20 -0.04; W 1.65 -2.25 -0.02; W 0.19 0.20 2.78; W 0.20 0.23 -2.84; W -1.22 2.71 -0.03; C 0.20 -3.15 1.37; C 0.21 -3.13 -1.43"}, "path": {"about": "Energies here are r²SCAN's with the quicker settings, over form A, which is the lowest with the final ones. These hops can be repeated without end, and each round advances the guest by 2.52 Å along [1 -1 0] on average.", "forms": {"A": {"energy, eV": 0.0, "form": "The guest is on a site of W, 0.07 Å from its centre. Empty site: W (2.8 Å from the guest)."}, "B": {"energy, eV": 3.38, "form": "The guest is on a site of W, 0.35 Å from its centre. Empty or shared sites: W (3.2 Å from the guest), W (3.2 Å from the guest). An atom of W (2.4 Å from the guest) lies off the sites, 1.92 Å from an atom of C."}}, "hops": [{"from": "A", "to": "B", "in which": "an atom of W moves 1.56 Å", "top, eV": 3.5}, {"from": "B", "to": "A", "in which": "an atom of W moves 1.56 Å", "top, eV": 3.5}, {"from": "A", "to": "A", "in which": "an atom of W moves 2.78 Å", "top, eV": 3.03}, {"from": "A", "to": "A", "in which": "the guest moves 2.77 Å", "top, eV": 1.15}]}, "notes_on_the_results": {"doubts": ["In r²SCAN the guest and a vacancy on the W sites still attract by 0.21 eV when 5.05 Å apart. If that comes from the cell's size, that site's solution, binding and activation energies are off by up to as much."]}, "run_times": ["r²SCAN relaxation of the perfect supercell, in our DFT code (128 atoms): 47 s on 16 vCPUs (AMD EPYC).", "r²SCAN single points at the full cutoff, on the fine mesh with a search for lower electronic states, and on the coarse mesh, in our DFT code, 7 runs (127 to 128 atoms): 545 to 1,737 s each on 16 vCPUs (AMD EPYC, Intel Xeon).", "single points in PBEsol, RPBE, optB86b-vdW, in our DFT code, 4 runs (127 to 128 atoms): 96 to 1,011 s each on 8 vCPUs (AMD EPYC, Intel Xeon).", "relaxations of a reference crystal or molecule in each functional, in our DFT code, 8 runs (1 to 8 atoms): 4 to 17 s each on 8 vCPUs (AMD EPYC).", "a search for forms and paths with the learned potential PET-OMat-S 1.0, which only proposes structures (127 atoms): 2,174 s on 8 vCPUs (AMD EPYC).", "a stretch of the search for the lowest path, which is many r²SCAN relaxations and elastic bands, in our DFT code, 2 runs (127 atoms): 83 to 2,894 s each on 16 vCPUs (AMD EPYC, Intel Xeon).", "a search for single sites' forms with the learned potential PET-OMat-S 1.0, which only proposes structures, 2 runs (127 to 128 atoms): 63 to 351 s each on 4 vCPUs (AMD EPYC, Intel Xeon).", "r²SCAN relaxations of one site, in our DFT code, 2 runs (127 to 128 atoms): 47 to 267 s each on 8 vCPUs (AMD EPYC, Intel Xeon)."]}